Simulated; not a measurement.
{"formula": "C5H10ClNO", "space_group": "P2_12_12_1", "property": "effective masses", "method": {"name": "r²SCAN+rVV10 without spin–orbit coupling or phonons, as the bare bands' conductivity masses, averaged over each edge's carriers at 300 K", "program": "The DFT code and BoltzTraP2 26.3.1"}, "notes": ["A carrier's mass is the harmonic mean over directions.", "The distance to the next band is the least at one k-point, among the states within 0.1 eV of the edge.", "A density-of-states mass gives the effective density of states at 300 K, and can lie under the conductivity mass where a band isn't parabolic.", "Coordinates of k are in the reciprocal axes of the conventional cell.", "The remaining notes are on the crystal's structure and ground state.", "In a crystal of molecules, the gap in r²SCAN+rVV10 was typically 35 to 45% narrower than by G₀W₀ in our tests."], "values": {"electron_mass_mₑ": 4.7, "electron_masses_by_direction_mₑ": {"along a": 3.8, "along b": 4.5, "along c": 6.5}, "electron_density_of_states_mass_mₑ": 5.9, "effective_density_of_conduction_states_at_300_K_per_cm3": 3.6e+20, "conduction_bottom_at": "near k = (0.4, 0, 0)", "distance_to_the_next_conduction_band_eV": 0.0, "hole_mass_mₑ": 24, "hole_masses_by_direction_mₑ": {"along b": 14, "along a": 32, "along c": 44}, "hole_density_of_states_mass_mₑ": 16, "effective_density_of_valence_states_at_300_K_per_cm3": 1.6e+21, "valence_top_at": "zone-boundary point k = (0, 0.5, 0.5)", "distance_to_the_next_valence_band_eV": 0.0}, "structure": {"cell": {"a": 6.072, "b": 8.881, "c": 12.12}, "sites": [["C", "4a", 0.0186, 0.0773, 0.0262], ["C", "4a", 0.0053, 0.0826, 0.6828], ["C", "4a", 0.1411, 0.9461, 0.6458], ["C", "4a", 0.1513, 0.8423, 0.1088], ["C", "4a", 0.167, 0.2154, 0.6797], ["H", "4a", -0.0008, 0.6523, 0.0957], ["H", "4a", 0.0344, 0.6722, 0.4229], ["H", "4a", 0.0698, 0.5664, 0.7365], ["H", "4a", 0.0537, 0.8735, 0.5879], ["H", "4a", 0.1049, 0.1209, 0.9538], ["H", "4a", 0.1226, 0.5111, 0.4999], ["H", "4a", 0.1275, 0.6028, 0.8759], ["H", "4a", 0.0986, 0.3186, 0.6452], ["H", "4a", 0.2054, 0.8792, 0.7144], ["H", "4a", 0.2378, 0.2424, 0.7603], ["O", "4a", 0.0112, 0.2652, 0.4297], ["N", "4a", 0.1711, 0.9858, 0.0887], ["Cl", "4a", 0.017, 0.461, 0.1386]], "relaxed_in": "r²SCAN+rVV10", "starting_structure": "a measured one from the Crystallography Open Database"}, "ground_state": {"method": "r²SCAN+rVV10", "program": "dft", "energy_above_hull_meV_per_atom": 140, "magnetic_order": "none"}, "notes_on_the_results": {"notes": ["Two bands meet at the valence top, to within 5 meV.", "The remaining notes are on the crystal's structure and ground state.", "Its volume ends 6% smaller than in the measured structure from which it began. The calculation leaves out thermal and zero-point expansion."], "on_the_method": {"known_error": "We have no test on crystals of molecules or on bands as narrow as its electrons' and holes', whose masses depend strongly on the functional, and whose real carriers often hop as small polarons."}}, "run_times": {"this_property": ["r²SCAN+rVV10 single point with band energies, 6 runs (72 atoms, 16 k-points): from 14 s (bands at 1 k-point) to 3.5 min (bands at 320 k-points) on 16 vCPUs, summing to 9.2 min.", "BoltzTraP2, band interpolation and Boltzmann transport (72 atoms, 16 bands, 250 irreducible k-points): 5 s on 4 vCPUs (AMD EPYC).", "Together these used 2.5 vCPU-hours."]}}